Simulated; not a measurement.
{"formula": "PdRhTe", "space_group": "P2_1/m", "property": "orbital make-up of the electronic states", "method": {"name": "r²SCAN, with Löwdin's projections of the states", "program": "our DFT code", "known_error": "In our tests on 61 crystals, our DFT code and VASP agreed within 0.05 eV on a centre and 1 point on a share nine times in ten, but another choice of orbitals often changes a share by 10 to 60% of itself, and typically moves a centre by 0.1 eV, or by 0.3 for an early metal's d and 0.7 for a metal's p."}, "notes": ["Our DFT code projects the states on free atoms' orbitals, made orthogonal by Löwdin's method, and our own script averages over energy, so counts and shares are approximate.", "A shell's centre is the mean energy of the middle 80% of its filled states, over all its element's atoms, and its marks are the means around their 10% and 90% points. Its count includes its share of the bonds, so a formally empty shell has one too.", "Energies are from the Fermi level, and states are counted down to −12 eV, or −17 for Te 5s and Te 5p. A shell may have gaps between its marks, so its centre is a mean and needn't be a level. Weight in a distant band can pull a mark far out, and the centre too.", "Densities of states are of both spins, and are converged to about 5%, except beside narrow peaks and in dips. Those at the Fermi level are averaged over about 0.1 eV, so beside a steep edge they take in its tail.", "The rest of the states lies in shells that aren't named, such as most elements' outer s, or in no orbital, as between the atoms. Most metals' empty p shells aren't projected on, so their neighbours' counts and shares take in part of that weight.", "These states are calculated without spin–orbit coupling, which would split Te 5p."], "values": {"filled_shells": {"Pd 4d": {"electrons_per_atom": 9.4, "centre_eV": -2.86, "lower_mark_eV": -4.9, "upper_mark_eV": -1.4}, "Rh 4d": {"electrons_per_atom": 8.4, "centre_eV": -2.92, "lower_mark_eV": -5.6, "upper_mark_eV": -1.0}, "Te 5s": {"electrons_per_atom": 1.7, "centre_eV": -13.0, "lower_mark_eV": -13.7, "upper_mark_eV": -6.6}, "Te 5p": {"electrons_per_atom": 3.9, "centre_eV": -5.35, "lower_mark_eV": -7.0, "upper_mark_eV": -1.6}}, "states_at_the_fermi_level_per_eV_per_atom": 0.61, "mean_states_per_eV_per_atom_in_ranges_from_the_fermi_level": {"−1.5 to 0 eV": 0.72, "−0.3 to 0 eV": 0.62, "0 to 0.3 eV": 0.73, "0 to 1.5 eV": 0.58}, "shares_at_the_fermi_level_percent": {"Rh 4d": 51, "Te 5p": 24, "Pd 4d": 14, "Te 5s": 3, "the rest": 8}, "states_at_the_fermi_level_per_eV_per_atom_of_its_element": {"Pd 4d": 0.26, "Rh 4d": 0.94, "Te 5s": 0.05, "Te 5p": 0.44}}, "structure": {"cell": {"a": 4.277, "b": 4.062, "c": 6.231, "beta": 99.37}, "sites": [["Pd", "2e", 0.1539, 0.25, 0.1636], ["Rh", "2e", 0.7386, 0.25, 0.4985], ["Te", "2e", 0.2901, 0.25, 0.7626]], "relaxed_in": "r²SCAN", "starting_structure": "a calculated one from the Alexandria database"}, "ground_state": {"method": "r²SCAN", "program": "our DFT code", "energy_above_hull_meV_per_atom": 43, "magnetic_order": "none"}, "notes_on_the_results": {"notes": ["Within 1.5 eV of the Fermi level the density of states, per eV and atom and averaged over about 0.1 eV, is highest (1.49) at −1.35 eV. Within 1.5 eV of the Fermi level it is lowest (0.29) at −0.60 eV."]}, "run_times": {"this_property": ["Our DFT code, r²SCAN single point with density of states (6 atoms, 486 k-points, 2,816-point k-mesh for the density of states): 28 s on 16 vCPUs (AMD EPYC)."]}}